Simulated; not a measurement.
{"material": "amorphous As₁₈S₈₂", "family": "infrared chalcogenide glasses", "design": {"base": "S", "second": "As", "second_percent": 18, "third": null, "third_percent": 0, "fourth": null, "fourth_percent": 0}, "nominal_atomic_percent": {"As": 18.0, "S": 82.0}, "method": "One cell of this glass, which learned potentials quenched from the melt and DFT then relaxed. One cell's values scatter about the glass's. The melts were cooled under a load, which was chosen to bring six trial glasses near their measured densities. So fast a quench leaves more disorder than a real glass has, and the composition may really crystallise or unmix. VASP then calculated the cells in r²SCAN+rVV10 at one k-point, without spin. A cell counts as relaxed if no force is over 0.15 eV/Å. A learned potential proposes how the ions follow a strain or a field, and directions in which it slides are pinned. That can leave one cell's modulus a fifth too high. The moduli are Voigt's averages, an upper bound. Neighbours are counted within 0.4 Å of the sum of their covalent radii but not across four-membered rings, and their means are over the atoms. The mean bond length averages each kind of bond's median. The formation energy is from the elements' crystals and molecules, whose runs had their own cutoff and k-meshes, with no correction. The electrons' responses are plain r²SCAN's. The spectrum is of independent electrons on a finer mesh, with the empty bands raised by HSE06's shift. Tauc's line is fitted where α is 100,000 to 400,000 per cm. The index is at 1550 nm, from that spectrum alone. The index leaves out the defects' absorption, below the Tauc gap or under 0.25 eV in r²SCAN. A nearly gapless cell's index can be a fifth from the others'.", "check_against_measurements": {"summary": "Against measurements on chalcogenide films and glasses, this method's mean error, and its root-mean-square error in a change, were: density 3% low and 4% (32 cases, and 1 with no value); Young's modulus 14% low and 20% (32 cases); index 7% high and 11% (18 cases); dielectric constant κ 4% high and 24% (8 cases, and 2 with no value); Tauc gap 22% low and 29% (27 cases). Over amorphous materials of all sorts, they were 1% high and 2% for 50 bond lengths, and 1% high and 13% for 53 coordination numbers. Between like materials the Tauc gap did no better than predicting no change. There were too few cases to judge dielectric constant κ. No formation energy or thermal conductivity was compared.", "properties": {"density": {"bar": "met", "least_change_taken_as_resolved": "10%"}, "Young's modulus": {"bar": "missed, with an error in a change of 20%, against a bar of 13% and 44% for predicting no change", "least_change_taken_as_resolved": "22%"}, "refractive index": {"bar": "missed, with an error in a change of 11%, against a bar of 3.5% and 22% for predicting no change", "least_change_taken_as_resolved": "13%"}, "mean bond length": {"bar": "missed, with an error in a change of 2.7% among films, against a bar of 2% and 22% for predicting no change", "least_change_taken_as_resolved": "4%"}, "mean coordination number": {"bar": "missed, with an error in a change of 13% (15% among films), against a bar of 10% and 69% for predicting no change", "least_change_taken_as_resolved": "17%"}}, "failed": {"Tauc gap, between like materials": "an error in a change of 29%, against a bar of 9% and 24% for predicting no change"}}, "atoms_in_the_cell": {"As": 18, "S": 82}, "density_g_per_cm3": 2.453, "youngs_modulus_gpa": 11.87, "mean_coordination": 2.16, "mean_bond_length_angstrom": 2.171, "formation_energy_ev_per_atom": 0.025, "static_dielectric_constant": 6.452, "refractive_index": 2.247, "tauc_gap_ev": 2.185, "bulk_modulus_gpa": 9.007, "shear_modulus_gpa": 4.635, "electronic_dielectric_constant": 5.025, "hse06_gap_between_levels_at_gamma_ev": 2.257, "failures": [], "structure_from_the_learned_potential": {"cubic_cell_side_angstrom": 13.865, "positions_angstrom": {"As": [[0.155, 1.005, 4.039], [11.704, 3.322, 3.635], [3.729, 12.58, 13.05], [8.549, 2.393, 0.827], [11.965, 6.366, 7.156], [7.509, 7.734, 6.126], [11.202, 13.162, 1.11], [12.127, 3.253, 7.899], [13.864, 13.754, 7.146], [4.201, 12.318, 6.509], [10.835, 9.315, 8.491], [5.794, 5.013, 6.442], [5.492, 0.032, 3.404], [8.144, 7.822, 11.665], [8.275, 11.517, 7.707], [5.429, 12.642, 9.498], [0.149, 11.81, 13.098], [4.892, 9.314, 4.955]], "S": [[10.162, 11.299, 0.167], [0.111, 3.517, 12.942], [6.52, 6.668, 0.955], [6.453, 1.269, 12.048], [9.87, 7.597, 5.512], [10.672, 4.575, 6.733], [9.657, 1.461, 6.938], [1.766, 13.116, 12.095], [7.096, 9.145, 4.411], [10.035, 1.705, 3.773], [6.255, 7.04, 10.668], [0.251, 7.526, 1.729], [2.604, 9.391, 8.093], [13.305, 2.826, 5.166], [3.461, 5.268, 8.73], [6.913, 3.424, 7.697], [3.568, 4.794, 11.954], [11.238, 9.735, 0.96], [5.858, 1.769, 10.296], [10.413, 13.492, 6.23], [2.528, 9.466, 2.588], [4.611, 9.304, 13.689], [11.041, 6.136, 1.255], [10.725, 7.136, 8.931], [7.614, 13.126, 9.141], [8.665, 2.082, 5.245], [1.658, 10.972, 8.979], [2.153, 1.789, 3.148], [6.119, 12.994, 5.366], [7.339, 9.954, 11.97], [3.776, 8.05, 3.336], [2.95, 12.581, 1.347], [7.64, 13.392, 2.73], [1.839, 1.745, 1.167], [4.511, 1.978, 13.388], [4.694, 3.594, 5.054], [1.361, 6.927, 0.087], [13.438, 5.053, 8.323], [11.214, 3.164, 10.023], [1.084, 7.97, 7.88], [6.514, 10.11, 13.817], [3.393, 2.63, 11.95], [4.228, 0.077, 8.082], [7.744, 0.22, 0.833], [7.942, 4.714, 8.896], [12.851, 5.956, 2.159], [6.764, 5.067, 10.582], [1.164, 8.272, 12.414], [12.835, 11.167, 11.184], [6.85, 3.501, 1.979], [0.112, 8.773, 4.809], [1.273, 3.727, 0.712], [5.315, 10.921, 7.967], [4.884, 7.772, 6.491], [10.439, 12.34, 7.89], [12.071, 9.375, 11.749], [1.767, 0.524, 6.008], [13.203, 0.568, 10.511], [1.472, 10.206, 4.197], [4.507, 12.0, 2.531], [10.634, 9.478, 2.828], [0.134, 11.533, 7.701], [5.862, 4.752, 0.691], [12.697, 12.015, 2.4], [8.059, 2.641, 12.533], [2.825, 3.971, 5.876], [13.425, 7.909, 11.183], [7.397, 5.715, 5.06], [11.252, 1.128, 10.086], [11.938, 3.522, 13.388], [2.322, 5.237, 10.428], [10.547, 9.383, 6.17], [1.21, 7.429, 5.905], [8.67, 9.722, 9.072], [8.246, 6.888, 13.739], [3.633, 10.422, 12.304], [12.625, 1.911, 2.198], [2.99, 3.421, 7.818], [12.83, 13.702, 13.539], [11.297, 5.43, 13.168], [0.588, 1.115, 9.002], [11.629, 11.186, 3.859]]}}, "structure_relaxed_by_dft": {"cubic_cell_side_angstrom": 13.911, "positions_angstrom": {"As": [[13.764, 1.554, 3.906], [11.748, 3.977, 3.966], [3.293, 12.463, 13.539], [8.417, 2.068, 0.843], [11.973, 6.159, 7.525], [8.077, 7.739, 4.95], [11.138, 13.274, 1.526], [11.784, 3.003, 7.997], [13.829, 13.815, 7.252], [3.436, 12.895, 6.387], [11.045, 9.291, 8.539], [5.903, 5.367, 6.043], [4.95, 0.152, 3.085], [8.235, 7.804, 11.85], [8.374, 11.368, 7.648], [5.407, 12.204, 9.273], [13.625, 11.871, 13.257], [5.953, 10.049, 5.731]], "S": [[10.055, 11.298, 0.95], [0.408, 3.221, 12.619], [6.465, 6.436, 0.807], [6.644, 1.131, 11.834], [10.269, 7.517, 5.528], [10.544, 4.538, 6.837], [9.414, 1.426, 6.805], [1.46, 13.022, 12.33], [7.652, 9.152, 3.489], [10.204, 2.239, 3.819], [6.305, 7.031, 10.961], [0.466, 7.894, 1.254], [2.207, 9.317, 8.388], [13.443, 3.305, 5.337], [3.598, 5.404, 8.552], [6.752, 3.847, 7.523], [3.721, 4.721, 11.733], [11.564, 9.932, 1.264], [6.137, 1.799, 10.116], [10.164, 13.569, 5.869], [3.17, 8.904, 3.729], [4.616, 9.262, 13.833], [11.549, 6.055, 0.816], [10.528, 7.172, 9.003], [7.444, 13.075, 8.752], [8.643, 2.303, 5.134], [1.285, 10.89, 9.208], [2.024, 1.93, 3.135], [5.139, 0.125, 5.371], [7.466, 9.95, 12.263], [4.367, 8.42, 5.31], [2.527, 11.932, 1.716], [7.201, 13.59, 2.906], [1.772, 1.552, 1.177], [4.399, 1.753, 12.998], [4.84, 3.764, 4.85], [1.558, 7.41, 13.464], [13.112, 4.702, 8.816], [10.542, 2.706, 9.913], [0.721, 7.803, 8.218], [6.529, 10.027, 0.143], [3.629, 2.587, 11.445], [3.997, 13.763, 8.364], [7.513, 13.84, 0.906], [7.916, 4.973, 8.79], [13.404, 6.158, 1.701], [6.98, 5.119, 10.615], [0.987, 8.697, 11.981], [12.358, 11.318, 11.391], [6.593, 3.222, 1.756], [0.24, 8.082, 4.935], [1.515, 3.496, 0.353], [5.098, 10.411, 7.979], [7.097, 8.396, 6.827], [10.422, 12.386, 7.471], [11.755, 9.46, 11.957], [1.783, 0.601, 6.16], [12.995, 0.504, 10.611], [1.456, 9.708, 4.501], [4.378, 11.889, 2.6], [11.556, 9.505, 3.213], [13.854, 11.621, 7.78], [5.92, 4.522, 0.323], [12.957, 12.384, 2.595], [8.217, 2.401, 12.561], [2.975, 4.066, 5.708], [13.122, 8.122, 11.139], [7.613, 5.601, 4.53], [11.037, 0.731, 9.984], [12.265, 3.323, 12.974], [2.491, 5.357, 10.269], [10.667, 9.376, 6.193], [1.218, 7.035, 6.398], [9.117, 10.145, 9.42], [8.307, 6.864, 0.035], [3.604, 10.422, 12.512], [12.669, 2.71, 2.276], [3.077, 3.548, 7.65], [12.476, 13.812, 13.716], [11.782, 5.29, 12.815], [0.415, 1.078, 9.164], [12.166, 11.392, 4.147]]}}, "run_times": ["melt and quench on a learned NEP in LAMMPS, and an anneal on PET-MAD-S 1.6, 6 runs (100 atoms): 1,095 to 1,455 s each on 4 vCPUs (AMD EPYC).", "r²SCAN+rVV10 relaxation in VASP, 6 runs (100 atoms): 422 to 1,596 s each on 16 vCPUs (AMD EPYC, Intel Xeon).", "r²SCAN response to a field in VASP, with no result: 66 s on 16 vCPUs (Intel Xeon).", "r²SCAN+rVV10 elastic constants in VASP, 6 runs (100 atoms): 971 to 1,699 s each on 16 vCPUs (AMD EPYC, Intel Xeon).", "HSE06 levels in VASP, 4 runs (100 atoms): 150 to 1,166 s each on 16 vCPUs (AMD EPYC, Intel Xeon).", "r²SCAN optical spectrum in VASP, 4 runs (100 atoms): 432 to 711 s each on 16 vCPUs (AMD EPYC).", "r²SCAN response to a field in VASP, 3 runs (100 atoms): 1,943 to 4,174 s each on 16 vCPUs (AMD EPYC, Intel Xeon).", "r²SCAN+rVV10 force constants in VASP, 2 runs (100 atoms): 482 to 685 s each on 16 vCPUs (AMD EPYC, Intel Xeon)."]}